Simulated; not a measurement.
{"molecule": "SiH2(SMe)", "what": "The cross section and rate for the ionisation of dihydrido(methanethiolato)silicon by electrons, with its polarisability, in the gas", "formula": "CH5SSi", "ligands": {"SMe": "methanethiolato"}, "about": "Each species is calculated as one molecule in vacuum, in its lowest form found. Molecules are chosen to fill series, and some have never been made.", "series": ["The ions of MH2(SMe), in the gas", "The ions of Si(SMe)X2, in the gas", "The ions of SiH2X, in the gas"], "method": {"structure": "The lowest form found of the neutral, a doublet, from starts that the learned potential OrbMol-v2 proposed. It was relaxed in ωB97X-D3(BJ), in PySCF.", "cross_section": "The binary-encounter-Bethe (BEB) model of Kim and Rudd (Phys. Rev. A 50, 3954), a formula with no fitted constant, on the binding and kinetic energies of Hartree–Fock orbitals from PySCF 2.15.1. Those are in def2-TZVP. The level with the largest share (92%) of the orbital that ωB97X-D3(BJ)'s ion lacks is moved to ωB97M-V's vertical ionisation energy, as is any that lies above that, and the others keep Hartree–Fock's energies, which are often too deep. The rates depend strongly on those levels, so they're rougher than the peak. It's the total over all the ions that a collision gives, but leaves out excitation followed by autoionisation. Orbitals of like energies are listed together. Atoms beyond Ne have that basis uncontracted, and SBKJC core potentials, after Huo and Kim (Chem. Phys. Lett. 319, 576). Ionisation from those cores is left out.", "on_G₀W₀'s_levels": "The same sum, on ωB97X-D3(BJ)'s orbitals in that basis, with their binding energies from PySCF's G₀W₀ (density-fitted, by analytic continuation), and with no level moved. Each estimates a band of the photoelectron spectrum, without spin–orbit coupling, though beyond about 20 eV a real band often breaks up into satellites. Levels that DFT puts deeper than 40 eV only keep DFT's energies, and are marked so. A level's make-up is Löwdin's, in the free atoms' orbitals. Each spin has levels of its own, which only roughly stand for the ion's multiplets.", "dipole_and_polarisability": "ωB97M-V without its VV10 term, in PySCF, with all electrons in x2c-TZVPPall and diffuse functions. The polarisability is the electronic part alone, from the dipole in small static fields."}, "checks_against_measurements": ["On 13 measured peak cross sections of main-group molecules (etchants, CO2 and halides of Si, Ga, Ge and Sn), BEB on Hartree–Fock's levels is off by a mean of 1.54 Å² (20.6%), and it misses the limits that were set beforehand (20% in values, 50% in their differences, and 85% of those with the right sign). Its mean signed error is -9.8%, and its largest is 3.71 Å². Its differences between related molecules are 38% off, and 10 of the 11 that are clearly not zero have the right sign. On those 13, BEB on G₀W₀'s levels is off by 22.7%, and misses the limits too. On 7 more (alcohols, oxides of nitrogen and C2H2), which are too few to judge, the two are off by 12.5% and 20.6%, or 16.1% and 19.5% with a rough value for SiMe4.", "The rates, and the cross sections away from the peak, aren't checked.", "On 240 measured photoelectron bands up to 20 eV, of 50 small closed-shell molecules with no metal (matched in order), G₀W₀ is off by a mean of 0.24 eV (1.6%) and at most 1.0 eV, which passes the limit of 3% that was set beforehand. On 58 measured first bands of closed shells, many with heavy atoms, G₀W₀ is off by a mean of 0.15 eV (1.3%) and at most 0.5 eV, which passes the limit of 3% that was set beforehand. Radicals' aren't checked.", "On 16 measured polarisabilities (of hydrides, halides, three metallocenes and OsO4), ωB97M-V is off by a mean of 0.31 Å³ (3.6%), which passes the limit of 6% that was set beforehand, as do its trends. It had no case like this one, so this counts as unchecked."], "vertical_ionisation_energy_eV": {"ωB97M-V": 7.73, "PBE0-D3(BJ)": 7.87, "r²SCAN-D4": 7.88, "B2GP-PLYP-D3(BJ)": 7.76, "CCSD(T)": 7.77}, "Hartree–Fock_orbitals_[binding_eV,kinetic_eV,electrons]": [[8.5, 16.4, 1, "moved to the ionisation energy"], [9.9, 18.8, 1], [10.7, 17.7, 1], [11.6, 19.8, 1], [12.0, 19.0, 1], [12.9, 19.7, 2], [14.1, 19.5, 2], [16.2, 24.5, 4], [18.0, 12.9, 1], [19.1, 11.7, 1], [23.6, 22.4, 2], [28.3, 22.6, 2], [306.5, 436.0, 2]], "BEB_cross_section_Å²": {"8 eV": 0.0468, "10 eV": 0.422, "12 eV": 1.05, "15 eV": 2.47, "20 eV": 5.0, "30 eV": 8.38, "50 eV": 10.7, "70 eV": 10.8, "100 eV": 10.1, "200 eV": 7.55, "500 eV": 4.23, "1000 eV": 2.51}, "its_peak": {"eV": 62, "Å²": 10.8}, "BEB_rate_coefficient_for_Maxwellian_electrons_m³_per_s": {"kT = 2 eV": {"value": 6e-16, "with_the_methods'_highest_and_lowest_ionisation_energies": [5.6e-16, 6e-16]}, "kT = 3 eV": {"value": 3.7e-15, "with_the_methods'_highest_and_lowest_ionisation_energies": [3.5e-15, 3.7e-15]}, "kT = 5 eV": {"value": 2e-14, "with_the_methods'_highest_and_lowest_ionisation_energies": [1.9e-14, 2e-14]}, "kT = 10 eV": {"value": 8.8e-14, "with_the_methods'_highest_and_lowest_ionisation_energies": [8.7e-14, 8.8e-14]}}, "on_G₀W₀'s_levels": {"G₀W₀_levels_[binding_eV,kinetic_eV,electrons,make-up]": [[8.1, 15.9, 1, "49% Si 3p, 31% S 3p"], [9.6, 18.9, 1, "80% S 3p"], [10.2, 18.3, 1, "67% S 3p, 20% Si 3p"], [11.2, 20.0, 1, "61% S 3p"], [11.5, 19.8, 1, "55% S 3p"], [12.4, 19.0, 2, "46% H 1s, 27% Si 3p"], [13.4, 20.9, 2, "32% S 3p, 22% C 2p"], [15.3, 24.6, 4, "54% C 2p, 34% H 1s"], [16.8, 12.7, 1, "34% Si 3s, 32% H 1s"], [17.3, 12.1, 1, "39% Si 3s, 31% H 1s"], [21.0, 23.9, 2, "29% S 3s, 22% H 1s"], [24.5, 22.0, 2, "36% S 3s, 30% C 2s"], [280.5, 435.5, 2, "99% C 1s", "DFT's"]], "BEB_cross_section_Å²": {"10 eV": 0.358, "12 eV": 1.09, "15 eV": 2.69, "20 eV": 5.55, "30 eV": 9.23, "50 eV": 11.6, "70 eV": 11.6, "100 eV": 10.8, "200 eV": 8.06, "500 eV": 4.49, "1000 eV": 2.66}, "its_peak": {"eV": 60, "Å²": 11.7}, "BEB_rate_coefficient_for_Maxwellian_electrons_m³_per_s": {"kT = 2 eV": 5.9e-16, "kT = 3 eV": 3.8e-15, "kT = 5 eV": 2.1e-14, "kT = 10 eV": 9.6e-14}, "agreement": "Its first level, at 8.06 eV, is 4% above ωB97M-V's vertical ionisation energy. Its peak is 8% above that on Hartree–Fock's levels, and its rate at kT = 3 eV is 5% above theirs."}, "in_ωB97M-V": {"dipole_moment_D": 1.43, "mean_polarisability_Å³": 10.2}, "atoms_in_ωB97X-D3(BJ)_Å": "Si 0.000 0.000 0.000; H 1.263 0.421 -0.660; H -1.116 -0.076 -0.987; C -2.092 0.937 1.947; S -0.422 1.463 1.464; H -2.474 1.681 2.645; H -2.748 0.894 1.078; H -2.064 -0.033 2.441", "run_times": ["ωB97X-D3(BJ) relaxations of a neutral species, with its vibrations, and its single points in four functionals and with spin–orbit coupling, and its ions at that structure, its Hartree–Fock orbitals and its dipole in small fields, in PySCF (8 atoms): 245 s on 4 vCPUs (AMD EPYC).", "ωB97X-D3(BJ) single points of a neutral and its cation, with the neutral's Hartree–Fock orbitals and G0W0 levels, in PySCF (8 atoms): 40 s on 4 vCPUs (Intel Xeon)."]}